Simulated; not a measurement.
{"formula": "Rb3KNp2Te6", "space_group": "C2/m", "property": "altermagnetism and spin splitting", "method": {"name": "r²SCAN+rVV10", "program": "dft", "known_error": "Its classing of a given order agreed with a second analysis for all 137 antiferromagnets in our tests, so it is as sure as the calculated order and structure."}, "notes": ["The values leave out spin–orbit coupling.", "The remaining notes are on the crystal's structure and ground state.", "A partly filled 5f shell has several states in r²SCAN, and a calculation can end in one that is up to 0.1 eV per atom above the lowest, with another gap and another ranking of the magnetic orders.", "The moments on neptunium are the spins alone, without the orbital moment, which opposes the spin and is usually as large or larger. The real moments on neptunium, and their order, may be quite different, or they may vanish.", "With moments on an open 5f shell, the gap in r²SCAN+rVV10 was typically one to two thirds of HSE06's in our tests, both without spin–orbit coupling, which may narrow them.", "With spin–orbit coupling a gap in r²SCAN+rVV10 is usually too narrow, so it needn't be nearer the real one than the gap without.", "r²SCAN+rVV10 can choose the wrong magnetic order, or give one to a crystal that really has none."], "caution": "The crystal's structure or ground state is in some doubt; see the notes after the results.", "values": {"is_altermagnet": false, "largest_spin_moment_within_a_sphere_μB": 3.27}, "structure": {"cell": {"a": 21.335, "b": 4.616, "c": 10.088, "beta": 106.91}, "sites": [["Rb", "2a", 0, 0, 0], ["Rb", "4i", 0.3461, 0, 0.6654], ["K", "2c", 0, 0, 0.5], ["Np", "4i", 0.3314, 0, 0.1668], ["Te", "4i", 0.1731, 0, 0.633], ["Te", "4i", 0.1785, 0, 0.0531], ["Te", "4i", 0.4741, 0, 0.2403]], "relaxed_in": "r²SCAN+rVV10", "starting_structure": "a calculated one from the Alexandria database"}, "ground_state": {"method": "r²SCAN+rVV10", "program": "dft", "energy_above_hull_meV_per_atom": 58, "magnetic_order": "antiferromagnetic"}, "notes_on_the_results": {"notes": ["In the calculated order, spins are opposed in all of the Np–Np pairs at 4.62 Å and in half at 4.68 Å. The real crystal's pattern can be another.", "It isn't an altermagnet, since a translation takes one spin's atoms to the other's, which makes the two spins' bands the same at every k-point. None of the orders that were searched is one.", "The remaining notes are on the crystal's structure and ground state.", "Against the structure on which the magnetic orders were first compared, the lowest one's relaxation strains the crystal by up to 1.4%.", "The ground state's band edges weren't searched for again with spin–orbit coupling, so its gap with that may be too wide."]}}